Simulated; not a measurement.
{"formula": "Ca3Pd3Ge", "space_group": "Cmcm", "property": "relaxed structure and formation energy", "method": {"name": "r²SCAN", "program": "dft", "known_error": "On alloys and other crystals with few anions or none in our tests, it missed measured formation enthalpies by 0.05 eV per atom and volumes by 1.5% on average. Its competing phases and elements may have used any of our builds. Put on one zero, their energies agreed within 0.13 meV per atom in nine of ten, but about one magnetic run in fifty ended in another state."}, "notes": ["A learned potential took the relaxation's first steps, and DFT finished it. No distortion of lower symmetry was looked for, except any that an order of spins or orbitals brings, so the crystal may be unstable against one.", "The hull is built from a list of measured and predicted phases of these elements, in the same method. Most of those were relaxed by a learned potential and then loosely by DFT, which in a few left the potential's cell as it was.", "In our tests the cohesive energies of 22 transition metals missed by 0.4 eV per atom on average, and a compound carries its elements' errors in proportion.", "The states at the Fermi level are averaged over about 0.1 eV.", "A label such as Ca1 counts that element's sites, in the structure's order.", "The formation energy is relative to fcc Ca, fcc Pd (ferromagnetic in r²SCAN, unlike the real metal; the moments lower that metal by about 10 meV per Pd atom) and diamond Ge.", "Our list of phases has no other structure of this formula, so none was compared."], "values": {"formation_energy_eV_per_atom": -0.721, "energy_above_hull_meV_per_atom": 55, "cohesive_energy_eV_per_atom": 3.93, "band_gap_eV": 0.0, "states_at_fermi_level_per_eV_per_atom": 0.57, "unenhanced_sommerfeld_coefficient_mJ_per_K2_per_mol_of_atoms": 1.34, "density_g_per_cm3": 5.5, "volume_Å3_per_atom": 22.1, "magnetic_order": "none", "dimensions_of_bonding": 3, "is_polar": false, "nearest_neighbours_Å": {"Pd–Ge": 2.53, "Pd–Pd": 2.72, "Ca–Pd": 3.03}, "neighbours": {"Ca1": "7 Pd (2 at 3.04, 1 at 3.11 and 4 at 3.17 Å), 2 Ge at 3.49 Å and 6 Ca (2 at 3.62 and 4 at 3.74 Å)", "Ca2": "6 Pd at 3.03 to 3.09 Å, 3 Ge (1 at 3.36 and 2 at 3.41 Å) and 5 Ca (1 at 3.62, 2 at 3.63 and 2 at 3.74 Å)", "Pd1": "2 Pd at 2.72 Å (113° apart) and 7 Ca (4 at 3.03, 2 at 3.04 and 1 at 3.11 Å)", "Pd2": "2 Ge at 2.53 Å, 2 Pd at 2.72 and 2.87 Å and 6 Ca at 3.04 to 3.17 Å", "Ge": "4 Pd at 2.53 Å and 8 Ca (2 at 3.36, 4 at 3.41 and 2 at 3.49 Å) [distorted icosahedron]"}, "lowest_mixture_of_other_formulas": [{"formula": "Ca2Pd2Ge", "space_group": "Fdd2", "share_of_atoms": 0.714, "formation_energy_eV_per_atom": -0.818, "structure_is_from": "the Materials Project"}, {"formula": "CaPd", "space_group": "Cmcm", "share_of_atoms": 0.286, "formation_energy_eV_per_atom": -0.67, "structure_is_by_analogy": true}], "energy_above_that_mixture_meV_per_atom": 55}, "structure": {"cell": {"a": 4.174, "b": 10.629, "c": 13.948}, "sites": [["Ca", "4c", 0, 0.0055, 0.25], ["Ca", "8f", 0, 0.2859, 0.103], ["Pd", "4c", 0, 0.7133, 0.25], ["Pd", "8f", 0, 0.4276, 0.5868], ["Ge", "4a", 0, 0, 0]], "relaxed_in": "r²SCAN", "before_relaxation": {"source": "a calculated one from the Alexandria database", "space_group": "Cmcm", "cell": {"a": 4.169, "b": 10.741, "c": 14.128}, "sites": [["Ca", "4c", 0, 0.0075, 0.25], ["Ca", "8f", 0, 0.2876, 0.1032], ["Pd", "4c", 0, 0.7165, 0.25], ["Pd", "8f", 0, 0.4262, 0.5875], ["Ge", "4a", 0, 0, 0]]}}, "notes_on_the_results": {"notes": ["No lower state came from starting with parallel or opposed spins."]}, "run_times": {"relaxation_and_ground_state": ["The learned potential PET-MAD, first guess at the structure, which DFT may not use (14 atoms): 11 s on 4 vCPUs (AMD EPYC).", "r²SCAN single point, 2 runs (14 atoms): 20 s (120 k-points, light settings) and 31 s (40 k-points, spin-polarised) on 4 vCPUs (Intel Xeon).", "r²SCAN single point, 9 runs: from 8 s (14 atoms, 120 k-points, spin-polarised, light settings) to 27 s (28 atoms, 60 k-points, spin-polarised, light settings) on 16 vCPUs, summing to 2.6 min.", "r²SCAN relaxation, 2 runs (14 atoms, 5 steps): 16 s (180 k-points) and 21 s (288 k-points) on 16 vCPUs.", "r²SCAN single point with band energies (14 atoms, 180 k-points, bands at 147 k-points): 16 s on 16 vCPUs (AMD EPYC).", "Together these used 61 vCPU-minutes."]}}